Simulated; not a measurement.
{"material": "amorphous In₆₃Sn₃₂Mg₅ oxide", "family": "amorphous oxide semiconductors", "design": {"base": "In", "second": "Sn", "second_percent": 32, "third": "Mg", "third_percent": 5, "fourth": null, "fourth_percent": 0}, "nominal_atomic_percent": {"In": 23.91, "Mg": 1.9, "O": 62.05, "Sn": 12.14}, "method": "One cell of this glass, which learned potentials quenched from the melt and DFT then relaxed. One cell's values scatter about the glass's. Springs kept the hot anions from pairing. So fast a quench leaves more disorder than a real glass has, and the composition may really crystallise or unmix. VASP then calculated the cells in r²SCAN+rVV10 at one k-point, without spin. A cell counts as relaxed if no force is over 0.15 eV/Å. A learned potential proposes how the ions follow a strain or a field, and directions in which it slides are pinned. That can leave one cell's modulus a fifth too high. The moduli are Voigt's averages, an upper bound. Neighbours are counted within 1.32 times the cation's usual distance to its three nearest anions, and their means are over the cations. The mean bond length averages each kind of bond's median. The formation energy is from the elements' crystals and molecules, whose runs had their own cutoff and k-meshes, with no correction. The electrons' responses are plain r²SCAN's. ε∞ is from our DFT code, by perturbation theory on a 3×3×3 mesh, with the cells as VASP had relaxed them. The ions' part of κ is VASP's, with Born charges from a finite field at one k-point. The spectrum is VASP's, of independent electrons on a 3×3×3 mesh, with the empty bands raised by HSE06's shift. Tauc's line is fitted where α is 30,000 to 200,000 per cm, and no gap is given where it ends well below the cells' lowest transitions. The index is at 633 nm, from our DFT code's ε∞, with that spectrum's dispersion.", "check_against_measurements": {"summary": "Against measurements on dense films and bulk glasses of oxides and oxynitrides, this method's mean error, and its root-mean-square error in a change, were: density 1% low and 5% (45 cases); Young's modulus 18% low and 21% (29 cases); index 1% high and 3% (34 cases); dielectric constant κ 3% low and 37% (76 cases); Tauc gap 13% low and 23% (31 cases, and 1 with no value). Over amorphous materials of all sorts, they were 1% high and 2% for 50 bond lengths, and 1% high and 13% for 53 coordination numbers. No formation energy or thermal conductivity was compared. Those cases had ε∞ from VASP's finite field at one k-point, so the index and κ with our DFT code's ε∞ haven't been compared with measurements.", "properties": {"density": {"bar": "met", "least_change_taken_as_resolved": "12%"}, "Young's modulus": {"bar": "missed, with an error in a change of 21% (23% among films), against a bar of 11% and 64% for predicting no change", "least_change_taken_as_resolved": "26%"}, "refractive index": {"bar": "missed, with an error in a change of 4.1% among films, against a bar of 3.5% and 19% for predicting no change", "least_change_taken_as_resolved": "7%"}, "dielectric constant κ": {"bar": "missed, with an error in a change of 37% (45% among films), against a bar of 15% and 90% for predicting no change", "least_change_taken_as_resolved": "57%"}, "mean bond length": {"bar": "missed, with an error in a change of 2.7% among films, against a bar of 2% and 22% for predicting no change", "least_change_taken_as_resolved": "4%"}, "mean coordination number": {"bar": "missed, with an error in a change of 13% (15% among films), against a bar of 10% and 69% for predicting no change", "least_change_taken_as_resolved": "17%"}}}, "atoms_in_the_cell": {"In": 24, "Mg": 2, "O": 62, "Sn": 12}, "density_g_per_cm3": 6.567, "youngs_modulus_gpa": 103.67, "mean_coordination": 5.579, "mean_bond_length_angstrom": 2.122, "formation_energy_ev_per_atom": -1.82, "static_dielectric_constant": 16.015, "refractive_index": 2.144, "bulk_modulus_gpa": 114.696, "shear_modulus_gpa": 38.415, "electronic_dielectric_constant": 4.326, "hse06_gap_between_levels_at_gamma_ev": 2.279, "failures": [], "structure_from_the_learned_potential": {"cubic_cell_side_angstrom": 10.987, "positions_angstrom": {"In": [[4.108, 4.881, 5.9], [0.418, 2.476, 2.979], [5.756, 0.004, 3.981], [5.365, 4.654, 9.981], [6.871, 6.634, 1.956], [3.562, 10.361, 10.347], [4.109, 7.32, 8.1], [4.993, 2.455, 7.683], [8.285, 3.977, 1.432], [9.284, 6.084, 4.298], [8.799, 3.102, 9.202], [3.188, 2.457, 0.516], [8.743, 6.315, 10.172], [0.247, 2.692, 6.61], [8.868, 0.634, 3.182], [0.924, 10.564, 1.255], [0.559, 8.119, 9.737], [3.071, 9.231, 4.457], [4.59, 4.664, 2.706], [1.441, 5.918, 3.72], [8.655, 8.334, 7.234], [3.421, 7.416, 0.719], [9.592, 8.062, 1.739], [8.31, 0.747, 6.463]], "Mg": [[6.536, 8.825, 10.461], [0.793, 1.846, 9.475]], "O": [[3.513, 6.195, 9.878], [7.346, 7.0, 6.456], [7.022, 5.399, 0.037], [0.26, 9.961, 8.822], [4.622, 3.842, 0.803], [5.357, 5.614, 7.864], [5.104, 2.604, 3.642], [3.877, 0.307, 4.811], [8.979, 5.884, 2.155], [5.197, 6.06, 4.671], [5.814, 8.583, 8.649], [0.665, 6.285, 8.679], [6.932, 0.293, 2.265], [9.239, 8.14, 9.198], [7.619, 7.48, 3.751], [4.997, 9.023, 3.639], [10.547, 1.037, 1.896], [10.317, 9.583, 0.295], [10.745, 7.442, 3.516], [4.78, 8.976, 0.247], [7.278, 1.289, 4.751], [2.12, 8.307, 7.883], [1.618, 3.882, 10.829], [6.008, 3.675, 6.068], [4.832, 6.564, 1.911], [6.772, 9.705, 5.706], [3.001, 4.397, 4.051], [2.722, 5.692, 7.213], [1.969, 6.192, 1.663], [3.673, 10.606, 8.236], [8.752, 2.778, 3.133], [1.472, 9.985, 5.614], [0.169, 5.437, 5.489], [2.206, 7.342, 5.029], [4.47, 8.5, 6.288], [1.17, 2.281, 4.852], [3.471, 2.891, 6.318], [8.695, 5.181, 8.396], [1.98, 0.827, 10.794], [9.901, 1.365, 9.74], [8.521, 10.28, 7.853], [4.743, 1.029, 10.921], [6.662, 3.458, 8.644], [9.426, 9.632, 3.042], [7.639, 2.539, 0.081], [9.733, 4.338, 10.878], [0.196, 4.459, 2.674], [6.193, 0.819, 7.458], [9.208, 2.487, 7.136], [6.71, 4.552, 2.784], [2.058, 8.954, 0.047], [8.253, 4.613, 5.338], [7.826, 7.888, 0.578], [9.866, 0.157, 5.085], [7.475, 10.536, 10.38], [10.629, 6.882, 0.218], [3.733, 3.393, 9.16], [2.466, 1.994, 2.479], [1.434, 9.667, 3.065], [1.321, 1.213, 7.687], [0.651, 3.576, 8.411], [10.428, 8.16, 6.154]], "Sn": [[3.211, 2.208, 4.412], [1.039, 6.862, 6.682], [2.144, 4.758, 8.98], [7.041, 3.271, 4.319], [0.401, 5.143, 0.828], [5.463, 9.995, 7.298], [1.737, 10.321, 7.516], [7.189, 5.01, 7.107], [6.618, 0.955, 0.451], [9.402, 10.421, 9.672], [6.067, 7.823, 4.968], [10.85, 9.395, 4.462]]}}, "structure_relaxed_by_dft": {"cubic_cell_side_angstrom": 10.97, "positions_angstrom": {"In": [[4.088, 4.875, 5.903], [0.418, 2.449, 2.969], [5.734, 0.038, 3.98], [5.369, 4.64, 9.979], [6.851, 6.63, 1.914], [3.549, 10.343, 10.297], [4.108, 7.318, 8.1], [4.983, 2.443, 7.683], [8.27, 3.969, 1.428], [9.222, 6.064, 4.28], [8.813, 3.124, 9.189], [3.171, 2.451, 0.503], [8.757, 6.319, 10.144], [0.281, 2.962, 6.556], [8.857, 0.607, 3.187], [0.937, 10.545, 1.243], [0.566, 8.136, 9.711], [3.057, 9.183, 4.441], [4.577, 4.654, 2.701], [1.433, 5.86, 3.758], [8.593, 8.335, 7.201], [3.394, 7.412, 0.74], [9.588, 8.05, 1.723], [8.376, 0.814, 6.474]], "Mg": [[6.528, 8.822, 10.421], [0.77, 1.764, 9.369]], "O": [[3.512, 6.202, 9.885], [7.324, 6.964, 6.412], [7.024, 5.401, 0.022], [0.294, 10.013, 8.836], [4.639, 3.806, 0.815], [5.365, 5.618, 7.878], [5.1, 2.53, 3.641], [3.86, 0.281, 4.865], [8.971, 5.876, 2.132], [5.142, 6.06, 4.645], [5.825, 8.597, 8.597], [0.663, 6.278, 8.701], [6.917, 0.292, 2.263], [9.244, 8.147, 9.154], [7.583, 7.444, 3.723], [4.981, 9.025, 3.605], [10.525, 1.004, 1.897], [10.289, 9.581, 0.298], [10.723, 7.373, 3.549], [4.763, 8.942, 0.203], [7.286, 1.276, 4.768], [2.112, 8.321, 7.887], [1.663, 3.948, 10.887], [5.989, 3.679, 6.046], [4.819, 6.544, 1.891], [6.769, 9.659, 5.686], [3.001, 4.358, 4.046], [2.726, 5.678, 7.243], [1.957, 6.206, 1.716], [3.664, 10.628, 8.188], [8.73, 2.757, 3.119], [1.456, 9.912, 5.594], [0.236, 5.284, 5.595], [2.194, 7.288, 5.053], [4.442, 8.484, 6.265], [1.161, 2.275, 4.844], [3.461, 2.882, 6.321], [8.7, 5.201, 8.371], [1.967, 0.836, 10.74], [9.861, 1.369, 9.724], [8.543, 10.285, 7.813], [4.728, 1.016, 10.897], [6.672, 3.451, 8.62], [9.383, 9.574, 3.057], [7.602, 2.554, 0.072], [9.732, 4.339, 10.865], [0.179, 4.44, 2.703], [6.205, 0.828, 7.438], [9.238, 2.57, 7.12], [6.696, 4.541, 2.792], [2.052, 8.955, 0.061], [8.25, 4.587, 5.324], [7.822, 7.888, 0.548], [9.854, 0.123, 5.073], [7.459, 10.532, 10.349], [10.634, 6.894, 0.22], [3.733, 3.386, 9.17], [2.462, 1.943, 2.471], [1.419, 9.609, 3.049], [1.264, 1.259, 7.554], [0.671, 3.573, 8.472], [10.39, 8.079, 6.15]], "Sn": [[3.193, 2.18, 4.423], [1.037, 6.837, 6.713], [2.155, 4.767, 9.027], [7.026, 3.247, 4.311], [0.392, 5.16, 0.868], [5.442, 10.004, 7.243], [1.721, 10.355, 7.468], [7.183, 4.995, 7.099], [6.602, 0.96, 0.448], [9.382, 10.404, 9.648], [6.037, 7.811, 4.936], [10.822, 9.341, 4.464]]}}, "run_times": ["r²SCAN response to a field in our DFT code, 4 runs (100 atoms): 27 to 32 s each on one H100."]}